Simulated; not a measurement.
{"fragment": "Ir(C2H4)2", "formula": "IrC4H8", "face": "Ir(211)", "about": "Part of a network of reactions for the thermal atomic layer deposition of Ir on itself. The slab was cut from the crystal at rev-vdW-DF2's lattice (a = 3.859 Å), and is 8.5 Å thick, with its lowest 50% of atoms held. It has (111) terraces three atoms wide, between (100) steps. In rev-vdW-DF2's tests of this slab with Cl, CO and an adatom, a finer k-mesh than the energies' moved an energy of adsorption by up to 0.008 eV (0.4%), a wider cell (where the site was the same) by 0.009 eV (0.5%), and more held layers by 0.02 eV (1.2%), where the percentages are of those energies' mean size.", "method": "Plane-wave PAW DFT. rev-vdW-DF2 made the structures and vibrations, from starts that learned potentials proposed, and r²SCAN+rVV10, optB88-vdW and RPBE are single points on those structures. optB88-vdW is close kin to rev-vdW-DF2, so their agreement shows little, and RPBE has no dispersion, so it binds large fragments too weakly. A star marks what is adsorbed. Each fragment is alone in its cell on a clean face, where a film that grows is crowded and rough. Energies are electronic, with no zero-point energy unless they say so. The slab is Ir72, with its lowest 36 atoms held, in a cell of 1.09 nm² by 25 Å, with a dipole correction. Its k-mesh is 2×2 shifted for structures and 3×3 shifted for energies, which are extrapolated from a Gaussian smearing of 0.2 eV. Each energy had a search for lower electronic states. rev-vdW-DF2's also tested for a magnet, and the other methods have spin only where it found one. Free molecules and solids were relaxed in rev-vdW-DF2 too, in cells and meshes of their own, and each method has one cutoff for them and the slab. Atoms count as bonded within 1.22 times the sum of their covalent radii plus 0.1 Å, and hollows of different stacking aren't told apart. Wavenumbers are with the slab held still, so by the reduced mass the stretch of a bond to one of its atoms is too low, by up to about half where that atom is much the lighter.", "search": "The learned potential PET-MAD relaxed 112 starts, which were made by docking it at random sites. It then tried 96 changes to the lowest. Another learned potential relaxed 144 more starts. DFT relaxed 5 of the proposed structures.", "known_errors": ["Against 9 binding energies of H, O and small molecules on Ru, Rh and Ir, derived from measurements, the mean absolute error was 0.33 eV (29% of the mean size) in rev-vdW-DF2, 0.49 (43%) in r²SCAN+rVV10, 0.33 (29%) in optB88-vdW and 0.29 (25%) in RPBE. In rev-vdW-DF2, all of them were too strong. RPBE's error is mostly that of NH₃ and two alkanes, which it binds too weakly or not at all. In rev-vdW-DF2, 7 differences between them of over 0.2 eV (0.61 on average) were 25% off, and 100% had the right sign. So rev-vdW-DF2 missed our pass mark (0.2 eV and 25%, with differences under 50% off and 85% right in sign). Trends between faces are barely tested. No measured case had a halogen, a precursor or a large ligand, or was on Mo or a compound.", "In all 26 whole reactions that were checked against tabulated enthalpies (of metal halides, carbonyls and RuO₄), all four methods put the way from the gaseous precursor to the film too far uphill, by a mean 1.6 to 1.9 eV a molecule (47% to 57% of the mean size). Their spread doesn't show this error, and how it's shared among the steps is unknown.", "A random 75 early fragments were searched again, about three times as hard and from another seed. In rev-vdW-DF2 that found a state over 0.1 eV lower (3% of a mean formation energy) in 6 of them, by at most 0.8 eV. The larger ones among them had had about 50 to 65 starts on PET-MAD, where later ones have 112."], "first_starts_that_became_something_else_on_PET-MAD": {"IrH(CH2CH)(C2H4)*": 4, "Ir(C2H4)* + C2H4*": 2, "Ir(CH2CH)(C2H4)* + H*": 2}, "formation_energy_eV": {"reaction": "Ir(solid) + 4 CH4(g) → Ir(C2H4)2* + 4 H2(g)", "rev-vdW-DF2": 1.91, "r²SCAN+rVV10": 1.92, "optB88-vdW": 1.94, "RPBE": 3.41, "range": "1.50 eV, 65% of their mean size (0.03 eV without RPBE)", "signs": "agree"}, "in_rev-vdW-DF2": {"bonded": "Ir to 5 Ir; C to 2 Ir; H to 1 Ir", "bonds_to_the_slab_Å": {"Ir1–Ir(s)": [2.62, 2.7, 2.71, 2.73, 2.75], "C2–Ir(s)": [2.1, 2.48], "H4–Ir(s)": [1.91]}, "own_bonds_Å": {"C2–H4": 1.19, "Ir1–C5": 2.15, "C2–C5": 1.5, "Ir1–C8": 2.15, "Ir1–C11": 2.18, "C8–C11": 1.42}, "bader_charge_e": -0.01, "bader_charges_e": {"Ir1": 0.24, "C2": -0.19, "C5": -0.09, "C8": -0.1, "C11": -0.1}, "work_function_eV": {"clean": 5.53, "with_it": 4.81}, "d_band_centre_of_the_bonded_atoms_when_clean_eV": -2.07, "largest_move_of_a_slab_atom_Å": 0.1, "wavenumbers_cm-1": "46 74 79 112 122 145 161 220 245 376 435 471 496 572 699 722 797 867 925 934 954 970 1057 1119 1174 1175 1182 1347 1378 1415 1468 2048 2923 2968 2994 3005 3011 3076 3096", "poses_and_their_eV_above_it_on_the_structures_mesh": [["Ir to 5 Ir; C to 2 Ir; H to 1 Ir", 0.0], ["Ir to 5 Ir", 0.17], ["Ir to 5 Ir; C to 1 Ir (×2); H to 1 Ir", 0.52]], "structure_Å": "Ir1 0.00 0.00 0.89; C2 0.80 -2.76 1.78; H3 0.17 -3.27 2.52; H4 1.79 -3.43 1.76; C5 1.16 -1.34 2.11; H6 0.97 -1.11 3.17; H7 2.19 -1.07 1.84; C8 -0.04 1.30 2.60; H9 0.81 1.12 3.26; H10 -0.14 2.34 2.27; C11 -1.19 0.47 2.66; H12 -1.23 -0.38 3.34; H13 -2.17 0.89 2.40; Ir(s) 1.09 -0.75 -1.38; Ir(s) -1.05 1.01 -1.38; Ir(s) 1.41 1.81 -0.63; Ir(s) -2.44 -0.78 0.03; Ir(s) -0.38 -2.57 0.06; Ir(s) 1.76 -4.25 0.04"}, "run_times": ["a search for a fragment's poses with the learned potential PET-MAD (85 atoms): 783 s on 16 vCPUs (AMD EPYC).", "relaxations with a learned potential, and not DFT (85 atoms): 49 s on one shared H100.", "rev-vdW-DF2 relaxation of a slab, 6 runs (72 to 85 atoms): 37 to 638 s each on 16 vCPUs (AMD EPYC, Intel Xeon).", "rev-vdW-DF2 single point on a slab, with a search for lower electronic states, 3 runs (72 to 85 atoms): 23 to 1,469 s each on 16 vCPUs (AMD EPYC, Intel Xeon).", "r²SCAN+rVV10 single point on a slab, with a search for lower electronic states, 2 runs (72 to 85 atoms): 120 to 758 s each on 16 vCPUs (AMD EPYC, Intel Xeon).", "optB88-vdW single point on a slab, with a search for lower electronic states, 2 runs (72 to 85 atoms): 48 to 137 s each on 16 vCPUs (AMD EPYC, Intel Xeon).", "RPBE single point on a slab, with a search for lower electronic states, 2 runs (72 to 85 atoms): 37 to 52 s each on 16 vCPUs (AMD EPYC).", "rev-vdW-DF2 force constants of an adsorbate by finite differences in the DFT code, 3 runs (85 atoms): 486 to 1,130 s each on 16 vCPUs (AMD EPYC, Intel Xeon)."]}